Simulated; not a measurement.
{"formula": "TlInSe2", "space_group": "I4/mcm", "property": "relaxed structure and ground state", "method": {"name": "r²SCAN", "program": "dft", "spin_orbit_shift_from": {"band gap": "r²SCAN+SOC", "formation energy": "r²SCAN+SOC"}, "in_general": "The crystal is relaxed with density functional theory in a plane-wave PAW code, using r²SCAN, a meta-GGA functional, with spin. DFT starts from a learned potential's guess (PET-MAD or PET-OMat) where that lies near the starting structure, and from the starting structure too where the guess goes far. A few collinear magnetic orders are tried wherever a moment survives, and the relaxation keeps the starting symmetry unless such an order lowers it. All this is at 0 K, for perfectly ordered crystals, without zero-point energy, spin–orbit coupling, a Hubbard U or long-range dispersion forces."}, "values": {"volume_Å3_per_atom": 28.85, "density_g_per_cm3": 6.87, "formation_energy_eV_per_atom": -0.677, "cohesive_energy_eV_per_atom": 3.06, "band_gap_eV": 1.04, "least_direct_gap_eV": 1.04, "formation_energy_with_spin_orbit_eV_per_atom": -0.638, "band_gap_with_spin_orbit_eV": 0.82, "magnetic_order": "none"}, "structure": {"cell": {"a": 8.178, "c": 6.902}, "sites": [["Tl", "4a", 0, 0, 0.25], ["In", "4b", 0, 0.5, 0.25], ["Se", "8h", 0.1708, 0.6708, 0]], "relaxed_in": "r²SCAN", "starting_structure": "a measured one from the Crystallography Open Database", "before_relaxation": {"space_group": "I4/mcm", "cell": {"a": 8.064, "c": 6.833}, "sites": [["Tl", "4a", 0, 0, 0.25], ["In", "4b", 0, 0.5, 0.25], ["Se", "8h", 0.174, 0.674, 0]]}}, "measured": ["Measured at an unlisted temperature: a = 8.064 Å and c = 6.833 Å (Banys et al., Materials Letters 9, 269, 1990; COD 1537727). The relaxed volume is 3.9% larger. In the measured cell, the relaxed fractional coordinates put every atom within 0.04 Å of its measured place."], "notes_on_the_results": {"notes": ["Relaxed TlInSe₂: space group I4/mcm, 8 atoms in the primitive cell, 28.85 Å³ per atom, 6.87 g/cm³", "Neighbours: Tl has 2 Tl at 3.45 Å and 8 Se at 3.49 Å [TlSe₈ square antiprism]. In has 4 Se at 2.62 Å [InSe₄ tetrahedron, angles 98 to 116°]. Se has 2 In at 2.62 Å (82° apart) and 4 Tl at 3.49 Å. The shortest In–In distance is 3.45 Å.", "Formation energy: −0.677 eV per atom, from hcp Tl (space group P6_3/mmc), tetragonal In (space group I4/mmm) and trigonal Se (space group P3_121).", "Magnetism: no moments survive from a start with parallel spins.", "Band gap (r²SCAN): 1.04 eV, direct, at the zone-boundary point k = (1, 0, 0). Here k is in the reciprocal axes of the conventional cell.", "Band gap in r²SCAN, with spin–orbit coupling: 0.82 eV, against 1.04 eV without it. With it the gap is direct, or nearly so.", "In r²SCAN the coupling raises the formation energy by 0.039 eV per atom, to −0.638."]}, "run_times": {"this_calculation": ["r²SCAN single point, 2 runs (8 atoms): 4 s (3×3×3 k-mesh) and 18 s (45 k-points, spin-polarised) on 4 vCPUs (Intel Xeon).", "r²SCAN relaxation, 2 runs (8 atoms, 6 steps): 27 s (45 k-points) and 71 s (192 k-points) on 4 vCPUs (Intel Xeon).", "r²SCAN single point with band energies, 2 runs (8 atoms, 45 k-points): 6 s (bands at 3 k-points) and 10 s (bands at 34 k-points) on 4 vCPUs (Intel Xeon).", "r²SCAN+SOC single point with band energies (8 atoms, 3×3×3 k-mesh, bands at 8 k-points): 62 s on 4 vCPUs (Intel Xeon).", "r²SCAN+SOC single point with band energies (8 atoms, 3×3×3 k-mesh, with a search for the band edges over many further k-points): 66 s on 16 vCPUs (Intel Xeon).", "Together these used 31 vCPU-minutes."]}}